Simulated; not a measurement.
{"formula": "ThNi2Sn2", "space_group": "P4/nmm", "property": "orbital make-up of the electronic states", "method": {"name": "r²SCAN, with Löwdin's projections of the states", "program": "our DFT code", "known_error": "In our tests on 61 crystals, our DFT code and VASP agreed within 0.05 eV on a centre and 1 point on a share nine times in ten, but another choice of orbitals often changes a share by 10 to 60% of itself, and typically moves a centre by 0.1 eV, or by 0.3 for an early metal's d and 0.7 for a metal's p."}, "notes": ["Our DFT code projects the states on free atoms' orbitals, made orthogonal by Löwdin's method, and our own script averages over energy, so counts and shares are approximate.", "A shell's centre is the mean energy of the middle 80% of its filled states, over all its element's atoms, and its marks are the means around their 10% and 90% points. Its count includes its share of the bonds, so a formally empty shell has one too.", "Energies are from the Fermi level, and states are counted down to −12 eV, or −17 for Th 6d, Sn 5s and Sn 5p. A shell may have gaps between its marks, so its centre is a mean and needn't be a level. Weight in a distant band can pull a mark far out, and the centre too.", "Densities of states are of both spins, and are converged to about 5%, except beside narrow peaks and in dips. Those at the Fermi level are averaged over about 0.1 eV, so beside a steep edge they take in its tail.", "The rest of the states lies in shells that aren't named, such as most elements' outer s, or in no orbital, as between the atoms. Most metals' empty p shells aren't projected on, so their neighbours' counts and shares take in part of that weight.", "The d shell of Th is wide enough to take in part of the neighbours' states, so its weight in the filled states and at the Fermi level can be too high.", "The f shell of Th is empty in the free atom, so its count is mixed in from other states, and its weight in the filled states and at the Fermi level depends much on the projection.", "These states are calculated without spin–orbit coupling, which would split Sn 5p, Th 5f and Th 6d."], "structure": {"origin_choice": 2, "cell": {"a": 4.424, "c": 10.057}, "sites": [["Th", "2c", 0.25, 0.25, 0.2328], ["Ni", "2a", 0.75, 0.25, 0], ["Ni", "2c", 0.25, 0.25, 0.6271], ["Sn", "2b", 0.75, 0.25, 0.5], ["Sn", "2c", 0.25, 0.25, 0.8748]], "relaxed_in": "r²SCAN", "starting_structure": "a calculated one from the Materials Project"}, "values": {"filled_shells": {"Th 6d": {"electrons_per_atom": 2.9, "centre_eV": -2.58, "lower_mark_eV": -7.1, "upper_mark_eV": -0.4}, "Th 5f": {"electrons_per_atom": 0.5, "centre_eV": -1.62, "lower_mark_eV": -4.3, "upper_mark_eV": -0.2}, "Ni 3d": {"electrons_per_atom": 8.9, "centre_eV": -1.94, "lower_mark_eV": -3.1, "upper_mark_eV": -0.9}, "Sn 5s": {"electrons_per_atom": 1.3, "centre_eV": -7.98, "lower_mark_eV": -9.9, "upper_mark_eV": -3.8}, "Sn 5p": {"electrons_per_atom": 2.9, "centre_eV": -3.21, "lower_mark_eV": -6.2, "upper_mark_eV": -0.8}}, "states_at_the_fermi_level_per_eV_per_atom": 0.45, "mean_states_per_eV_per_atom_in_ranges_from_the_fermi_level": {"−1.5 to 0 eV": 0.88, "−0.3 to 0 eV": 0.46, "0 to 0.3 eV": 0.49, "0 to 1.5 eV": 0.44}, "shares_at_the_fermi_level_percent": {"Ni 3d": 37, "Sn 5p": 22, "Th 6d": 21, "Th 5f": 10, "Sn 5s": 3, "the rest": 6}, "states_at_the_fermi_level_per_eV_per_atom_of_its_element": {"Th 6d": 0.47, "Th 5f": 0.23, "Ni 3d": 0.42, "Sn 5s": 0.036, "Sn 5p": 0.25}}, "ground_state": {"method": "r²SCAN", "program": "our DFT code", "energy_above_hull_meV_per_atom": 0, "magnetic_order": "none"}, "notes_on_the_results": {"notes": ["Within 1.5 eV of the Fermi level the density of states, per eV and atom and averaged over about 0.1 eV, is highest (1.82) at the lower end of that range. Within 1.5 eV of the Fermi level it is lowest (0.29) at +0.80 eV."]}, "run_times": {"this_property": ["Our DFT code, r²SCAN single point with density of states (10 atoms, 256 k-points, 1,575-point k-mesh for the density of states): 19 s on 16 vCPUs (AMD EPYC)."]}}